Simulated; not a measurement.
{"formula": "Li3Sc2(PO4)3", "space_group": "P2_1/c", "property": "electric field gradients and quadrupole couplings", "method": {"name": "r²SCAN", "program": "dft", "known_error": "In our tests on 74 crystals, 83 quadrupole couplings of various elements lay typically 10% from the measured ones, and within 25% four times in five, though small ones can be far off."}, "notes": ["The gradients are for atoms at rest. Vzz is the tensor's principal value of largest size. A coupling is the size of eQVzz/h, for the isotope's tabulated quadrupole moment Q (Stone, IAEA, INDC(NDS)-0833, 2021). A site's number counts its element's sites in the structure's order.", "The remaining notes are on the crystal's structure and ground state.", "The gap in r²SCAN is typically 20 to 30% too narrow, by our tests."], "caution": "Some of these results are doubtful; see the notes after them.", "structure": {"cell": {"a": 8.876, "b": 8.803, "c": 15.15, "beta": 126.01}, "sites": [["Li", "4e", 0.1102, 0.2308, 0.3211], ["Li", "4e", 0.2745, 0.0837, 0.1998], ["Li", "4e", 0.3337, 0.7053, 0.2572], ["Sc", "4e", 0.1487, 0.5473, 0.3929], ["Sc", "4e", 0.3521, 0.5345, 0.1067], ["P", "4e", 0.027, 0.2454, 0.9899], ["P", "4e", 0.2465, 0.5962, 0.8475], ["P", "4e", 0.4465, 0.1151, 0.8464], ["O", "4e", 0.028, 0.1369, 0.0701], ["O", "4e", 0.0949, 0.1637, 0.9295], ["O", "4e", 0.1133, 0.0289, 0.2686], ["O", "4e", 0.1551, 0.7448, 0.31], ["O", "4e", 0.1612, 0.1257, 0.5571], ["O", "4e", 0.1712, 0.6969, 0.0971], ["O", "4e", 0.2627, 0.0951, 0.8341], ["O", "4e", 0.3089, 0.562, 0.9621], ["O", "4e", 0.3866, 0.5942, 0.5346], ["O", "4e", 0.4088, 0.6007, 0.8361], ["O", "4e", 0.4512, 0.2241, 0.3082], ["O", "4e", 0.457, 0.5089, 0.2774]], "relaxed_in": "r²SCAN", "starting_structure": "a calculated one from the Materials Project"}, "values": {"sites": {"Li1": {"Vzz_1e21_V_per_m2": 0.131, "asymmetry": 0.97, "isotope": "7Li", "quadrupole_coupling_size_MHz": 0.126, "highest_NQR_line_MHz": 0.072}, "Li2": {"Vzz_1e21_V_per_m2": -0.156, "asymmetry": 0.48, "isotope": "7Li", "quadrupole_coupling_size_MHz": 0.15, "highest_NQR_line_MHz": 0.078}, "Li3": {"Vzz_1e21_V_per_m2": 0.147, "asymmetry": 0.39, "isotope": "7Li", "quadrupole_coupling_size_MHz": 0.142, "highest_NQR_line_MHz": 0.073}, "Sc1": {"Vzz_1e21_V_per_m2": -1.43, "asymmetry": 0.44, "Vzz_axis": "towards a neighbouring O", "isotope": "45Sc", "quadrupole_coupling_size_MHz": 7.59, "highest_NQR_line_MHz": 1.59}, "Sc2": {"Vzz_1e21_V_per_m2": 1.22, "asymmetry": 0.63, "Vzz_axis": "at 68° to its shortest bond (to O)", "isotope": "45Sc", "quadrupole_coupling_size_MHz": 6.48, "highest_NQR_line_MHz": 1.33}, "P1": {"Vzz_1e21_V_per_m2": -0.59, "asymmetry": 0.53}, "P2": {"Vzz_1e21_V_per_m2": -1.23, "asymmetry": 0.61}, "P3": {"Vzz_1e21_V_per_m2": 0.38, "asymmetry": 0.61}, "O1": {"Vzz_1e21_V_per_m2": 8.92, "asymmetry": 0.28, "isotope": "17O", "quadrupole_coupling_size_MHz": 5.52, "highest_NQR_line_MHz": 1.63}, "O2": {"Vzz_1e21_V_per_m2": 8.9, "asymmetry": 0.19, "isotope": "17O", "quadrupole_coupling_size_MHz": 5.51, "highest_NQR_line_MHz": 1.64}, "O3": {"Vzz_1e21_V_per_m2": 8.69, "asymmetry": 0.18, "isotope": "17O", "quadrupole_coupling_size_MHz": 5.38, "highest_NQR_line_MHz": 1.6}, "O4": {"Vzz_1e21_V_per_m2": 8.5, "asymmetry": 0.05, "isotope": "17O", "quadrupole_coupling_size_MHz": 5.26, "highest_NQR_line_MHz": 1.58}, "O5": {"Vzz_1e21_V_per_m2": 8.83, "asymmetry": 0.07, "isotope": "17O", "quadrupole_coupling_size_MHz": 5.47, "highest_NQR_line_MHz": 1.64}, "O6": {"Vzz_1e21_V_per_m2": 9.07, "asymmetry": 0.22, "isotope": "17O", "quadrupole_coupling_size_MHz": 5.61, "highest_NQR_line_MHz": 1.67}, "O7": {"Vzz_1e21_V_per_m2": 8.95, "asymmetry": 0.24, "isotope": "17O", "quadrupole_coupling_size_MHz": 5.54, "highest_NQR_line_MHz": 1.64}, "O8": {"Vzz_1e21_V_per_m2": 8.83, "asymmetry": 0.05, "isotope": "17O", "quadrupole_coupling_size_MHz": 5.46, "highest_NQR_line_MHz": 1.64}, "O9": {"Vzz_1e21_V_per_m2": 8.96, "asymmetry": 0.05, "isotope": "17O", "quadrupole_coupling_size_MHz": 5.54, "highest_NQR_line_MHz": 1.66}, "O10": {"Vzz_1e21_V_per_m2": 8.28, "asymmetry": 0.16, "isotope": "17O", "quadrupole_coupling_size_MHz": 5.12, "highest_NQR_line_MHz": 1.53}, "O11": {"Vzz_1e21_V_per_m2": 9.09, "asymmetry": 0.09, "isotope": "17O", "quadrupole_coupling_size_MHz": 5.63, "highest_NQR_line_MHz": 1.69}, "O12": {"Vzz_1e21_V_per_m2": 8.92, "asymmetry": 0.07, "isotope": "17O", "quadrupole_coupling_size_MHz": 5.52, "highest_NQR_line_MHz": 1.66}}}, "ground_state": {"method": "r²SCAN", "program": "dft", "energy_above_hull_meV_per_atom": 19, "magnetic_order": "none"}, "notes_on_the_results": {"notes": ["Where the asymmetry is near 1, Vzz's sign and axis say little."]}, "run_times": {"this_property": ["r²SCAN single point with electric field gradients (80 atoms, 36 k-points): 37 s on 16 vCPUs (AMD EPYC)."]}}